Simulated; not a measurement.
{"formula": "PbBrF", "space_group": "P4/nmm", "property": "the elastic constants, and the bulk, shear and Young's moduli", "method": {"name": "small strains, starting from the crystal as relaxed in RPBE", "program": "our DFT code", "run_in": "RPBE", "as_run": ["Our DFT code strained the relaxed crystal, in RPBE."], "by_quantity": ["bulk modulus: RPBE, Hill's mean"], "in_general": "The cell is strained slightly along each independent direction, its atoms are relaxed, and the elastic constants are read from the stresses, in the ground state's own method and magnetic order. The moduli are Hill's means for a dense polycrystal at 0 K. They say how a perfect crystal gives at first, and nothing of when it yields or breaks. Our DFT code, VASP or ABINIT gives the forces and stresses, and our own scripts fit the constants to them. Outside our DFT code they also relax the atoms, and they correct VASP's stress for its cutoff."}, "notes": ["Our DFT code strained the relaxed crystal, in RPBE."], "caution": "Some of these results are doubtful; see the notes after them.", "values": {"bulk_modulus_in_GPa": 8, "shear_modulus_in_GPa": 5, "Young's_modulus_in_GPa": 11}, "structure": {"origin_choice": 2, "cell": {"a": 4.178, "c": 10.362}, "sites": [["Pb", "2c", 0.25, 0.25, 0.1496], ["Br", "2c", 0.25, 0.25, 0.7147], ["F", "2a", 0.75, 0.25, 0]], "relaxed_in": "RPBE", "starting_structure": "a measured one from the Crystallography Open Database"}, "notes_on_the_results": {"notes": ["Elastic constants in GPa (atoms relaxed under strains of about 1%, x along a and y in the plane of a and b): C₁₁ = 43.5, C₁₂ = 14.1, C₁₃ = 1.3, C₃₃ = 2.1, C₄₄ = 0.6, C₆₆ = 14.1.", "A polycrystal, by Hill's mean: bulk modulus 7.9 GPa, shear modulus 4.6 GPa, Young's modulus 11.4 GPa, Poisson's ratio 0.26. The crystal is so anisotropic that the mean is only a rough guide, since Reuss's and Voigt's bounds put the bulk modulus between 2.1 and 13.6 GPa and the shear modulus between 1.2 and 7.9 GPa."]}, "run_times": {"this_calculation": ["Our DFT code, RPBE relaxation in a fixed cell for the elastic constants, 5 runs (6 atoms, 100 k-points): from 6 s (1 step) to 14 s (4 steps) on 4 vCPUs (AMD EPYC), summing to 56 s."]}}